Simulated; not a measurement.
{"formula": "CrNb3Se6", "space_group": "P6_322", "property": "electric field gradients and quadrupole couplings", "method": {"name": "r²SCAN", "program": "dft", "known_error": "In our tests on 74 crystals, none a known magnet or with a U, 83 quadrupole couplings lay typically 10% from the measured ones, but small ones can be far off, and in four salts with nearly degenerate d orbitals Fe's Mössbauer splittings were mostly 1.6 to 3 times too large."}, "notes": ["The gradients are for atoms at rest. Vzz is the tensor's principal value of largest size. A coupling is the size of eQVzz/h, for the isotope's tabulated quadrupole moment Q (Stone, IAEA, INDC(NDS)-0833, 2021). A site's number counts its element's sites in the structure's order.", "The gradients are those of the magnetic state, whose order, uneven filling of the orbitals or slight distortion can give a site a gradient or an asymmetry that the structure's symmetry forbids. Where it makes a site's atoms differ, the largest is given. An NQR line leaves out the hyperfine field of that order, which would split it.", "The remaining notes are on the crystal's structure and ground state.", "Without a U, r²SCAN can turn an insulating sulfide or selenide with moments into a metal, as r²SCAN did GaV₄S₈ in our tests, though most such metals had no gap in HSE06 either.", "r²SCAN can give a metal moments that are too large, or that the real one lacks, and can choose the wrong order."], "caution": "Some of these results are doubtful; see the notes after them.", "structure": {"cell": {"a": 6.041, "c": 12.855}, "sites": [["Cr", "2c", "1/3", "2/3", 0.25], ["Nb", "2a", 0, 0, 0], ["Nb", "4f", "1/3", "2/3", 0.5011], ["Se", "12i", 0.002, 0.3327, 0.8704]], "relaxed_in": "r²SCAN", "starting_structure": "a calculated one from the Materials Project"}, "values": {"sites": {"Cr": {"Vzz_1e21_V_per_m2": -1.83, "asymmetry": 0.0, "isotope": "53Cr", "quadrupole_coupling_size_MHz": 6.63, "highest_NQR_line_MHz": 3.32}, "Nb1": {"Vzz_1e21_V_per_m2": -2.1, "asymmetry": 0.0, "Vzz_axis": "along c", "isotope": "93Nb", "quadrupole_coupling_size_MHz": 16.3, "highest_NQR_line_MHz": 2.71}, "Nb2": {"Vzz_1e21_V_per_m2": -3.57, "asymmetry": 0.0, "Vzz_axis": "along c", "isotope": "93Nb", "quadrupole_coupling_size_MHz": 27.6, "highest_NQR_line_MHz": 4.61}, "Se": {"Vzz_1e21_V_per_m2": 7.43, "asymmetry": 0.26}}}, "ground_state": {"method": "r²SCAN", "program": "dft", "energy_above_hull_meV_per_atom": 0, "magnetic_order": "ferromagnetic"}, "notes_on_the_results": {"notes": ["By Löwdin's projections, Nb1's d orbitals hold 4.26 electrons, and dxy + dx²−y² − (dxz + dyz)/2 − dz² is +0.11, with z along the axis of Vzz; Nb2's d orbitals hold 4.24 electrons, and dxy + dx²−y² − (dxz + dyz)/2 − dz² is +0.02, with z along the axis of Vzz. These counts move charge from anions to cations, so they compare only between sites with like neighbours, and to about 0.03 electron. A positive imbalance makes Vzz more positive, but uneven p orbitals, which aren't counted, often outweigh it.", "At Cr and Se, a coarser mesh of k-points may change the gradient by up to a quarter, or by 0.04 × 10²¹ V/m² where it is small."]}, "run_times": {"this_property": ["r²SCAN single point with electric field gradients, 2 runs (20 atoms, spin-polarised): 80 s (240 k-points) and 3.0 min (540 k-points) on 16 vCPUs (AMD EPYC).", "r²SCAN single point (20 atoms, 240 k-points, spin-polarised): 1.7 min on 16 vCPUs (AMD EPYC).", "Together these used 97 vCPU-minutes."]}}